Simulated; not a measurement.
{"formula": "Mo2OF8", "space_group": "C2/m", "property": "magnetic ordering temperature, exchange couplings and magnons", "method": {"name": "r²SCAN+U+rVV10 (U = 2.7 eV on Mo) fit to collinear orders' energies, with a classical Monte Carlo", "program": "The DFT code and UppASD 6.0.2", "known_error": "On oxides and fluorides with a U it was mostly too low, and came within a quarter of the measured ordering temperature for 7 of 9 in our first test but only 1 of 11 in a second, where it gave 0.1 to 2 times the measured one, and it was far too high for a ferromagnetic iodide."}, "notes": ["These values belong to the calculated collinear order, which may well not be the real one, and another order would have others.", "The Curie–Weiss temperature is much rougher than an ordering temperature, and can have the wrong sign where couplings compete.", "A coupling's neighbours are the number of such pairs that an atom of its first site has, on average.", "With the same couplings, quantum spins S would have mean-field and Curie–Weiss temperatures (S + 1)/S times as large as these classical ones.", "With a U the couplings and magnons may still be too strong. Classical spins order too low, which can hide that in the temperature.", "The remaining notes are on the crystal's structure and ground state.", "r²SCAN+U+rVV10 can choose the wrong magnetic order, or give one to a crystal that really has none.", "A U can give moments to a compound with one d electron that really has none, as it does the metal SrVO₃, and VO₂, whose ions really pair."], "caution": "Some of these results are doubtful; see the notes after them.", "structure": {"cell": {"a": 5.839, "b": 8.698, "c": 6.43, "beta": 88.72}, "sites": [["Mo", "4i", 0.1187, 0, 0.2627], ["O", "2a", 0, 0, 0], ["F", "4i", 0.191, 0, 0.5762], ["F", "4i", 0.4207, 0, 0.1902], ["F", "8j", 0.0885, 0.2108, 0.2928]], "relaxed_in": "r²SCAN+U+rVV10 (U = 2.7 eV on Mo)", "starting_structure": "a calculated one from the Alexandria database"}, "values": {"curie_temperature_K": null, "mean_field_temperature_K": null, "curie_weiss_temperature_K": 569, "model_keeps_the_order": true, "magnon_bandwidth_meV": null, "mean_spins_with_what_they_induce_μB": {"Mo": 1.0}, "chief_couplings": [{"pair": "Mo–Mo", "distance_Å": 3.68, "neighbours": 1, "J_meV": 143.9}, {"pair": "Mo–Mo", "distance_Å": 6.43, "neighbours": 2, "J_meV": 1.6}]}, "ground_state": {"method": "r²SCAN+U+rVV10", "program": "dft", "energy_above_hull_meV_per_atom": 76, "magnetic_order": "ferromagnetic", "kind_of_order_is_decided_in_this_method": false}, "notes_on_the_results": {"notes": ["The couplings are from the energies of collinear orders, with the relaxed crystal held. 19 runs were made, in cells of up to 22 atoms, of which 1 is left out, for moments that changed their sizes or directions. The k-meshes have 30 to 60 points.", "They are fitted to E = −Σ J e·e over pairs of unit vectors, so a positive J favours parallel spins. There are 9 couplings, out to 6.4 Å, which take in those of longer bonds. Of the couplings, 7 are too small to tell from none, and taken as none. The fit misses the energies by 1.1 meV per spin, where those energies span 150 meV per spin. With only 7 of the couplings it misses by 1.6, so the others may be standing in for something else, and the results are rough.", "All of one atom's couplings add up to: Mo +147 meV.", "In the model this order is stable against every small turn, so no spiral, canting or other order lies lower.", "In a classical Monte Carlo (UppASD) it is disordered even at a twenty-fifth of the 569 K of mean field, so no ordering temperature or magnons are given. Its couplings of over a twentieth of the strongest join the spins only into small groups.", "The remaining notes are on the crystal's structure and ground state.", "The magnetic order is undecided, since the lowest states are too close to rank with confidence.", "The gap in r²SCAN+U+rVV10 may be too narrow, but a U on Mo or W can also open a gap in a crystal that is really a metal.", "A U works against bonds between atoms of Mo or W, and favours moments in their place: in our tests with r²SCAN, it removed the pairs of MoO₂'s measured structure, and took the real La₂Mo₂O₇ from 9 to 67 meV per atom above the hull. Here such atoms have moments and lie near enough to bond, so those moments, the structure and any gap may be false, and the crystal may seem more stable than it is."]}, "run_times": {"this_property": ["r²SCAN+U+rVV10 single point, 3 runs (11 atoms, 60 k-points, spin-polarised): 15 to 19 s each on 4 vCPUs (AMD EPYC), summing to 49 s.", "r²SCAN+U+rVV10 single point, 22 runs (22 atoms, spin-polarised): from 7 s (32 k-points) to 22 s (30 k-points) on 16 vCPUs (AMD EPYC), summing to 3.5 min.", "UppASD, classical Heisenberg Monte Carlo temperature scan with the model's ground state and spin waves (2 spins and 3 couplings per cell, supercells of some thousands of spins): 5 s on 16 vCPUs (Intel Xeon).", "Together these used 60 vCPU-minutes."]}}